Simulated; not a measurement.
{"formula": "Na2In(CO3)(PO4)", "space_group": "P2_1/m", "property": "elastic stiffness", "method": {"name": "r²SCAN, from the stresses under strains of about 1% with the atoms relaxed, at 0 K", "program": "dft", "known_error": "In our tests of r²SCAN on semiconductors and insulators without moments, the bulk modulus was typically 6% from the measured one (167 crystals), and the shear modulus 4%, mostly too high (57)."}, "notes": ["The constants are the independent ones, in Voigt's notation, with x along a and y in the plane of a and b.", "The first three moduli are a polycrystal's, as Hill's means of Reuss's and Voigt's bounds, and they give the sound speeds and the Debye temperature. The hydrostatic bulk modulus is a single crystal's, in the limit of zero pressure. The minimum conductivity is Cahill's estimate of what vibrations alone would carry in the same solid fully disordered, at high temperature, and isn't the crystal's.", "An elastically stable crystal can still have unstable vibrations.", "The remaining notes are on the crystal's structure and ground state.", "The gap in r²SCAN is typically 20 to 30% too narrow, by our tests."], "caution": "Some of these results are doubtful; see the notes after them.", "structure": {"cell": {"a": 5.211, "b": 6.726, "c": 9.098, "beta": 89.16}, "sites": [["Na", "4f", 0.2337, 0.0028, 0.2149], ["In", "2e", 0.2177, 0.25, 0.6345], ["C", "2e", 0.2752, 0.25, 0.921], ["P", "2e", 0.7172, 0.25, 0.4218], ["O", "2e", 0.048, 0.25, 0.8642], ["O", "2e", 0.3154, 0.25, 0.0558], ["O", "2e", 0.4178, 0.25, 0.4296], ["O", "2e", 0.4659, 0.25, 0.8237], ["O", "2e", 0.8159, 0.25, 0.5815], ["O", "4f", 0.1855, 0.5658, 0.6606]], "relaxed_in": "r²SCAN", "starting_structure": "a calculated one from the Materials Project"}, "values": {"bulk_modulus_GPa": 46.1, "shear_modulus_GPa": 19.1, "young_modulus_GPa": 50.3, "poisson_ratio": 0.32, "elastically_stable": true, "elastic_constants_GPa": {"C11": 63.6, "C12": 29.0, "C13": 25.1, "C22": 160, "C23": 30.5, "C33": 81.8, "C44": 11.4, "C55": 14.1, "C66": 13.1, "C15": -8.0, "C25": -7.1, "C35": -12.2, "C46": 1.4}, "density_g_per_cm3": 3.29, "hydrostatic_bulk_modulus_GPa": 39.4, "bulk_modulus_bounds_GPa": [39.4, 52.7], "shear_modulus_bounds_GPa": [15.8, 22.4], "universal_anisotropy_index": 2.4, "bulk_over_shear_modulus": 2.41, "young_moduli_along_x_y_z_GPa": [52.0, 142, 63.7], "linear_compressibilities_along_x_y_z_per_TPa": [12.7, 2.84, 9.82], "longitudinal_sound_speed_km_per_s": 4.66, "transverse_sound_speed_km_per_s": 2.41, "mean_sound_speed_km_per_s": 2.7, "debye_temperature_K": 339, "minimum_lattice_thermal_conductivity_W_per_m_K": 0.94}, "ground_state": {"method": "r²SCAN", "program": "dft", "energy_above_hull_meV_per_atom": 20, "magnetic_order": "none"}, "notes_on_the_results": {"notes": ["The crystal is so anisotropic that its polycrystal's shear modulus, and what follows from that, is only a rough guide."]}, "run_times": {"this_property": ["r²SCAN relaxation in a fixed cell for the elastic constants, 9 runs (24 atoms, 72 k-points): from 13 s to 40 s (both of those: 6 steps) on 16 vCPUs, summing to 3.7 min."]}}